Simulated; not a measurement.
{"formula": "Ca2Sc2Pb2O", "space_group": "I4/mmm", "property": "relaxed structure and formation energy", "method": {"name": "r²SCAN", "program": "our DFT code", "known_error": "On alloys and other crystals with few anions or none in our tests, it missed measured formation enthalpies by 0.05 eV per atom and volumes by 1.5% on average. Its competing phases and elements may have used any of our builds. Put on one zero, their energies agreed within 0.13 meV per atom in nine of ten, but about one magnetic run in fifty ended in another state."}, "notes": ["A learned potential took the relaxation's first steps, and DFT finished it. No distortion of lower symmetry was looked for, except any that an order of spins or orbitals brings, so the crystal may be unstable against one.", "The values with spin–orbit coupling rest on a further run, with no atom moved. All the others leave it out. In our tests on six compounds, our DFT code and VASP differed by 0.01 eV per atom on average in the coupling's effect on the formation energy.", "The hull is built from a list of measured and predicted phases of these elements, in the same method. Most of those were relaxed by a learned potential and then loosely by DFT, which in a few left the potential's cell as it was.", "In our tests the cohesive energies of 22 transition metals missed by 0.4 eV per atom on average, and a compound carries its elements' errors in proportion.", "Without spin–orbit coupling, which lowers free atoms of Tl, Pb, Bi and Po, the cohesive energy is too high.", "The states at the Fermi level are averaged over about 0.1 eV.", "The formation energy is relative to fcc Ca, hcp Sc (ferromagnetic in r²SCAN, unlike the real metal; the moments lower that metal by about 40 meV per Sc atom), fcc Pb and O₂ molecules.", "Our list of phases has no other structure of this formula, so none was compared."], "structure": {"cell": {"a": 4.476, "c": 16.405}, "sites": [["Ca", "4e", 0, 0, 0.1674], ["Sc", "4c", 0, 0.5, 0], ["Pb", "4e", 0, 0, 0.37], ["O", "2a", 0, 0, 0]], "relaxed_in": "r²SCAN", "before_relaxation": {"source": "a calculated one from the Alexandria database", "space_group": "I4/mmm", "cell": {"a": 4.498, "c": 16.569}, "sites": [["Ca", "4e", 0, 0, 0.1671], ["Sc", "4c", 0, 0.5, 0], ["Pb", "4e", 0, 0, 0.3693], ["O", "2a", 0, 0, 0]]}}, "values": {"formation_energy_eV_per_atom": -1.478, "energy_above_hull_meV_per_atom": 0, "cohesive_energy_eV_per_atom": 4.43, "band_gap_eV": 0.0, "states_at_fermi_level_per_eV_per_atom": 0.11, "unenhanced_sommerfeld_coefficient_mJ_per_K2_per_mol_of_atoms": 0.26, "density_g_per_cm3": 6.07, "volume_Å3_per_atom": 23.47, "magnetic_order": "none", "formation_energy_with_spin_orbit_eV_per_atom": -1.498, "band_gap_with_spin_orbit_eV": 0.0, "states_at_fermi_level_with_spin_orbit_per_eV_per_atom": 0.11, "dimensions_of_bonding": 3, "is_polar": false, "nearest_neighbours_Å": {"Sc–O": 2.24, "Ca–O": 2.75, "Sc–Pb": 3.09}, "neighbours": {"Ca": "1 O at 2.75 Å and 5 Pb (4 at 3.22 and 1 at 3.32 Å)", "Sc": "2 O at 2.24 Å (180° apart), 4 Pb at 3.09 Å and 4 Sc at 3.16 Å", "Pb": "4 Sc at 3.09 Å and 5 Ca (4 at 3.22 and 1 at 3.32 Å)", "O": "4 Sc at 2.24 Å and 2 Ca at 2.75 Å [OSc₄Ca₂ octahedron, uneven bonds]"}, "shortest_distances_of_other_pairs_Å": {"Ca–Sc": 3.54}, "lowest_mixture_of_other_formulas": [{"formula": "Ca4ScPb3", "space_group": "I4/mcm", "share_of_atoms": 0.571, "formation_energy_eV_per_atom": -0.703, "structure_is_by_analogy": true}, {"formula": "Sc2O3", "space_group": "Ia-3", "share_of_atoms": 0.238, "formation_energy_eV_per_atom": -3.857, "structure_is_from": "the Materials Project"}, {"formula": "Sc5Pb3", "space_group": "P6_3/mcm", "share_of_atoms": 0.191, "formation_energy_eV_per_atom": -0.597, "structure_is_from": "the Materials Project"}], "energy_above_that_mixture_meV_per_atom": -44}, "notes_on_the_results": {"notes": ["The relaxed crystal is itself among the listed phases, one from Alexandria.", "No moments survive from a start with parallel spins.", "It has no gap, as the valence and conduction bands overlap, by at least 0.57 eV.", "With spin–orbit coupling it has no gap, as the valence and conduction bands overlap by at least 0.36 eV. Without it there is none, as they overlap by at least 0.57 eV. The two overlaps come from different k-points, so a change in them needn't all be the coupling's."]}, "run_times": {"relaxation_and_ground_state": ["The learned potential PET-MAD, first guess at the structure, which DFT may not use (7 atoms): 11 s on 4 vCPUs (AMD EPYC).", "Our DFT code, r²SCAN single point, 4 runs (7 atoms): from 5 s (243 k-points, light settings) to 8 s (243 k-points, spin-polarised, light settings) on 4 vCPUs, summing to 27 s.", "Our DFT code, r²SCAN relaxation (7 atoms, 243 k-points, 5 steps): 18 s on 4 vCPUs (AMD EPYC 7R43).", "Our DFT code, r²SCAN single point with band energies, 4 runs (7 atoms, 400 k-points): from 5 s (bands at 6 k-points) to 44 s (bands at 388 k-points) on 4 vCPUs, summing to 74 s.", "Our DFT code, r²SCAN single point with density of states (7 atoms, 147 k-points, 1,176-point k-mesh for the density of states): 16 s on 4 vCPUs (Intel Xeon Platinum 8259CL).", "Our DFT code, r²SCAN+SOC single point with density of states (7 atoms, 147 k-points, 1,176-point k-mesh for the density of states): 19 s on 16 vCPUs (AMD EPYC).", "Our DFT code, r²SCAN+SOC single point with band energies (7 atoms, 147 k-points, bands at 11 k-points): 11 s on 4 vCPUs (AMD EPYC 9R45).", "Together these used 16 vCPU-minutes."]}}